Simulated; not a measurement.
{"formula": "Rb4P2Se6·4H2O", "space_group": "Pnnm", "property": "electric field gradients and quadrupole couplings", "method": {"name": "r²SCAN", "program": "dft", "known_error": "In our tests on 74 crystals, 83 quadrupole couplings of various elements lay typically 10% from the measured ones, and within 25% four times in five, though small ones can be far off."}, "notes": ["The gradients are for atoms at rest. Vzz is the tensor's principal value of largest size. A coupling is the size of eQVzz/h, for the isotope's tabulated quadrupole moment Q (Stone, IAEA, INDC(NDS)-0833, 2021). A site's number counts its element's sites in the structure's order.", "Our tests had no ²H. Where water or a CH₃, NH₃ or NH₄ group turns, a measured coupling is an average, and can be far smaller.", "The remaining notes are on the crystal's structure and ground state.", "The gap in r²SCAN is typically 20 to 30% too narrow, by our tests."], "caution": "Some of these results are doubtful; see the notes after them.", "structure": {"cell": {"a": 9.868, "b": 12.453, "c": 7.573}, "sites": [["Rb", "2a", 0, 0, 0], ["Rb", "2b", 0, 0, 0.5], ["Rb", "4g", 0.1111, 0.3318, 0], ["H", "8h", 0.0561, 0.7626, 0.3089], ["H", "8h", 0.1608, 0.8191, 0.1888], ["P", "4g", 0.3846, 0.9919, 0], ["O", "8h", 0.0752, 0.8308, 0.2515], ["Se", "4g", 0.3518, 0.8166, 0], ["Se", "8h", 0.1893, 0.5685, 0.2602]], "relaxed_in": "r²SCAN", "starting_structure": "a calculated one from the Materials Project"}, "values": {"sites": {"Rb1": {"Vzz_1e21_V_per_m2": -1.36, "asymmetry": 0.56, "Vzz_axis": "along b", "isotope": "87Rb", "quadrupole_coupling_size_MHz": 4.38, "highest_NQR_line_MHz": 2.3}, "Rb2": {"Vzz_1e21_V_per_m2": 4.75, "asymmetry": 0.85, "Vzz_axis": "at 84° to its shortest bond (to O)", "isotope": "87Rb", "quadrupole_coupling_size_MHz": 15.3, "highest_NQR_line_MHz": 8.55}, "Rb3": {"Vzz_1e21_V_per_m2": 2.1, "asymmetry": 0.29, "Vzz_axis": "along a", "isotope": "87Rb", "quadrupole_coupling_size_MHz": 6.77, "highest_NQR_line_MHz": 3.43}, "H1": {"Vzz_1e21_V_per_m2": 3.91, "asymmetry": 0.08, "isotope": "2H", "quadrupole_coupling_size_MHz": 0.27, "highest_NQR_line_MHz": 0.208}, "H2": {"Vzz_1e21_V_per_m2": 3.58, "asymmetry": 0.12, "isotope": "2H", "quadrupole_coupling_size_MHz": 0.247, "highest_NQR_line_MHz": 0.193}, "P": {"Vzz_1e21_V_per_m2": 0.84, "asymmetry": 0.13}, "O": {"Vzz_1e21_V_per_m2": -13.7, "asymmetry": 0.87, "isotope": "17O", "quadrupole_coupling_size_MHz": 8.5, "highest_NQR_line_MHz": 2.3}, "Se1": {"Vzz_1e21_V_per_m2": 46.2, "asymmetry": 0.13}, "Se2": {"Vzz_1e21_V_per_m2": 48.7, "asymmetry": 0.14}}}, "ground_state": {"method": "r²SCAN", "program": "dft", "energy_above_hull_meV_per_atom": 5, "magnetic_order": "none"}, "notes_on_the_results": {"notes": ["Where the asymmetry is near 1, Vzz's sign and axis say little."]}, "run_times": {"this_property": ["r²SCAN single point with electric field gradients (48 atoms, 54 k-points): 20 s on 16 vCPUs (AMD EPYC)."]}}